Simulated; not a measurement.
{"formula": "YbRh2Si2", "space_group": "I4/mmm", "property": "surface energy and work function", "of": {"face": "(0 0 1)", "termination": "half a plane of Yb, with Si at 1.23 Å beneath it as cut"}, "method": {"name": "r²SCAN on a slab", "program": "dft", "known_error": "In our r²SCAN tests on four faces of Fe and Ni, work functions were 0.25 to 1.0 eV too low, and Fe's mean surface energy matched measurement; other magnets' are untested."}, "notes": ["The slab was started in the crystal's magnetic order, and no other was tried at the face.", "The surface stress is rough: in our test on one face of a metal, it went from 0.8 to 1.9 N/m with the mesh and the thickness.", "The cut leaves half of one plane on each side, and a face that ends in a whole plane can have very different values.", "The cut breaks 24.5 Yb–Rh (3.20 Å), 24.5 Yb–Si (3.11 Å) and 6.1 Si–Si (2.47 Å) bonds per nm², for the two new faces together.", "The slab is bare and stoichiometric. A learned potential (PET-OMat) chose its cut and starting positions, from which r²SCAN relaxed it. A reconstruction may have been missed, and no other thickness was tried.", "The values leave out spin–orbit coupling.", "The remaining notes are on the crystal's structure and ground state.", "r²SCAN binds trivalent Yb too weakly, by about 0.6 eV for each Yb atom beyond its usual error, and divalent YbCl₂ by 0.4, in our tests against measurement. It also puts Yb's filled 4f levels too high, which narrows the gap of a compound of divalent Yb or closes it."], "caution": "The crystal's structure or ground state is in some doubt; see the notes after the results.", "structure": {"cell": {"a": 4.042, "c": 9.938}, "sites": [["Yb", "2a", 0, 0, 0], ["Rh", "4d", 0, 0.5, 0.25], ["Si", "4e", 0, 0, 0.376]], "relaxed_in": "r²SCAN", "starting_structure": "a calculated one from the Materials Project", "slab": {"atoms": 30, "thickness_A": 14.9, "surface_cell": {"a": 5.72, "b": 5.72, "gamma": 90.0}}}, "values": {"surface_energy_J_per_m2": 1.64, "work_function_eV": 2.27, "tensile_surface_stress_averaged_over_directions_N_per_m": 0.0, "outer_atoms_move_out_from_slab_middle_A": {"Yb": -0.28}}, "ground_state": {"method": "r²SCAN", "program": "dft", "energy_above_hull_meV_per_atom": 0, "magnetic_order": "ferromagnetic", "kind_of_order_is_decided_in_this_method": false}, "notes_on_the_results": {"notes": ["Another cut of this face gives 1.56 J/m², as the mean of its two sides.", "The remaining notes are on the crystal's structure and ground state.", "The magnetic order is undecided, since the lowest states are too close to rank with confidence. DFT often gives a metal weak moments that the real one lacks, so this one's may not be real.", "Spin–orbit coupling takes the ground state's density of states at the Fermi level from 0.69 to 1.10 per eV per atom. So large a change may come from a sharp peak, and is then unreliable.", "Spin–orbit coupling takes the ground state's largest spin moment from 0.27 to 0.13 μB."]}, "run_times": {"this_property": ["The learned potential PET-OMat, first guess at the structure, which DFT may not use (5 atoms): 9 s on 4 vCPUs (Intel Xeon).", "The learned potential PET-OMat, screening and relaxations of candidate slabs, 3 runs (at most 96 atoms): from 29 s (1 face) to 96 s (13 faces) on 16 vCPUs, summing to 2.8 min.", "r²SCAN relaxation in a fixed cell, 5 runs (spin-polarised, cell with vacuum): from 31 s (15 atoms, 81 k-points, 5 steps) to 2.9 min (30 atoms, 35 k-points, 5 steps) on 16 vCPUs (AMD EPYC), summing to 6.7 min.", "r²SCAN single point, 9 runs (spin-polarised): from 14 s (5 atoms, 14×14×14 k-mesh) to 3.0 min (30 atoms, 70 k-points, cell with vacuum) on 16 vCPUs (AMD EPYC), summing to 12 min.", "r²SCAN single point (5 atoms, 2,548 k-points, spin-polarised): 2.4 min on 4 vCPUs (AMD EPYC).", "Together these used 5.8 vCPU-hours.", "These runs were for 5 cuts of its faces together."]}}